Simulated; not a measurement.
{"formula": "CsCrCl3", "space_group": "C2/c", "property": "core-level binding energy in X-ray photoemission", "of": {"line": "Cl 2p3/2"}, "method": {"name": "r²SCAN+U (U = 1 eV on Cr) without the valence electrons' spin–orbit coupling, with a core electron taken out of one atom in a supercell of 50 atoms, and the valence electrons relaxed (ΔSCF)", "program": "dft", "known_error": "We have set no line with a U against a measurement. Without one, r²SCAN's own energies in crystals with a gap were usually too high, by up to 1.3 eV for a 1s line and 3.8 for others."}, "notes": ["The spins were started in the crystal's antiferromagnetic order.", "Counted from the valence band's top, an energy tells as much of that top as of the atom's charge, and a spectrum that is counted from the Fermi level would lie higher.", "The sites of Cl are numbered as the structure lists them, and a value without a site is the mean over its atoms.", "The energies are the calculation's own, with no measured line to set their scale. In the supercell, the DFT code's search for a lower state of the electrons was off. Satellites, vibrations and surfaces are left out.", "The remaining notes are on the crystal's structure and ground state.", "In our tests on five chlorides and bromides, the gap in r²SCAN with a U was up to 1.5 eV too narrow.", "r²SCAN+U+rVV10 can choose the wrong magnetic order, or give one to a crystal that really has none.", "With a U, an order of the d orbitals can distort a crystal far more than it really does."], "structure": {"cell": {"a": 7.249, "b": 12.277, "c": 6.157, "beta": 92.75}, "sites": [["Cs", "4e", 0, 0.3367, 0.25], ["Cr", "4a", 0, 0, 0], ["Cl", "4e", 0, 0.8464, 0.25], ["Cl", "8f", 0.2431, 0.0842, 0.2181]], "relaxed_in": "r²SCAN+U+rVV10 (U = 1 eV on Cr)", "starting_structure": "a calculated one from the Materials Project"}, "values": {"binding_energy_from_the_valence_band_top_eV": 200.71, "binding_energy_from_the_valence_band_top_by_site_eV": {"Cl1": 200.95, "Cl2": 200.58}, "counted_from": "the valence band's top"}, "ground_state": {"method": "r²SCAN+U+rVV10", "program": "dft", "energy_above_hull_meV_per_atom": 0, "magnetic_order": "antiferromagnetic"}, "notes_on_the_results": {"notes": ["The same calculation in plain r²SCAN gives a mean of 201.09 eV.", "The hole leaves the supercell charged. The DFT code adds 0.57 eV for its periodic images, with the electrons' permittivity of 3.1 to 3.4 that it gives in PBEsol+U.", "The remaining notes are on the crystal's structure and ground state.", "The crystal's relaxation began in space group P6_3/mmc with 10 atoms in the primitive cell, and didn't keep that symmetry."]}, "run_times": {"this_property": ["r²SCAN+U single point (10 atoms, 45 k-points, spin-polarised): 24 s on 4 vCPUs (Intel Xeon).", "PBEsol+U DFPT permittivity and Born charges with their ground state (10 atoms, 80 k-points, further k-points of its own for the field's response, spin-polarised): 36 s on 16 vCPUs (AMD EPYC).", "pydefect, image-charge correction: 1 s on 4 vCPUs (Intel Xeon).", "r²SCAN+U ΔSCF core-level binding energy from a ground state and a core-hole run, 2 runs (50 atoms, 9 k-points, spin-polarised): 4.0 to 4.4 min each on 16 vCPUs (Intel Xeon).", "r²SCAN+U+rVV10 single point (10 atoms, 45 k-points, spin-polarised): 9 s on 16 vCPUs (Intel Xeon).", "r²SCAN single point (10 atoms, 45 k-points, spin-polarised): 38 s on 4 vCPUs (Intel Xeon).", "r²SCAN ΔSCF core-level binding energy from a ground state and a core-hole run, 2 runs (50 atoms, 9 k-points, spin-polarised): 4.2 to 4.6 min each on 16 vCPUs (Intel Xeon).", "Together these used 4.8 vCPU-hours."]}}